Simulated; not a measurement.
{"material": "amorphous Ta₀.₇Hf₀.₃O₂.₃₅ on monolayer MoS₂", "family": "amorphous insulators on monolayer channels", "design": {"channel": "MoS2", "host": "Ta", "guest": "Hf", "share": 0.3, "nitrogen": 0}, "what": "one periodic stack of amorphous Ta₀.₇Hf₀.₃O₂.₃₅ and monolayer MoS₂, with two interfaces", "formula": "Hf10Mo12Ta24H8O84S24", "method": "A stack is periodic, with one perfect trigonal prismatic sheet of 12 formula units between the two faces of a film of the insulator. The film was melted and quenched alone by the learned potential PET-MAD, with every mass set to 25 u, and four hydrogens on each face, which extra anions balance (two H₂O in an oxide). Restraints kept it within 21 Å, the anions apart, and each hydrogen on an anion near its face. That potential, with D3's dispersion, laid the sheet on the film and set the stack's height. Then r²SCAN+rVV10 relaxed its atoms for up to about eight steps at Γ, and r²SCAN at one other k-point lined up the sheet and the film's middle by the potentials at their atoms. The insulator's edges are medians over 6 cells of the glass alone, which PET-MAD quenched and r²SCAN relaxed. They are from PBE0 with 1/ε∞ of exact exchange, in one snapshot of PET-MAD's zero-point and 300 K vibrations. The sheet is cut from the 2H crystal, as r²SCAN+rVV10 relaxes that. Its edges are the free sheet's in HSE06, each moved as spin–orbit coupling moves r²SCAN's. The code is our DFT code, but for the crystal, the spin–orbit shifts and the glass's ε∞, which are VASP's.", "check_against_measurements": {"summary": "This method failed its check, against 20 barriers for holes by photoemission on MoS₂ and WS₂ of one or more layers. A change of insulator was 1.31 eV off (root mean square), where 0.5 was allowed and predicting no change gives 1.28. The values were 1.0 eV off, and the worst, one each of TiO₂ and ZnO, 2.5 eV. Three changes of channel on silica were 0.95 eV off, against 0.57. Six conduction edges by internal photoemission were from 0.4 eV too low to 1.4 eV too high. These figures are from before hydrogen was tethered to the anions in the melt. The channel's gap, which the barrier for electrons subtracts, is unchecked, as are the density, the permittivity and the bonds.", "properties": {}}, "caveats": ["The barriers rest on the dipoles of the film's faces, which the potential and the assumed amount of hydrogen set, and the standard errors leave that out. The potential feels no long-range field, and nothing keeps a film unpolarised. So a stack's barriers are for the film's middle, between faces whose own can differ by 2 eV. An insulator that is grown on a sheet may meet it quite differently, and its screening of the sheet's gap isn't included.", "A stack has a gap if r²SCAN gives it over 0.3 eV at its one k-point. The others are averaged in, and the mean is unsound if they are the majority.", "By our own rule, a cell is partly crystallised if its cations' strongest Bragg peak is over half a perfect crystal's. Glassy ones have 0.15 to 0.4 of it, and some lie between.", "The hybrid's gaps of these glasses can miss those of real films by about 2 eV either way. Silica's is 9.9 eV against a measured 8.9 (Afanas'ev and Stesmans, 2000).", "The quick quench leaves defects in some films, such as molecules of water, or silicon with under four anions."], "this_stack": {"electron_barrier_ev": 1.988, "hole_barrier_ev": 1.671, "r2scan_gap_at_one_k_point_ev": 2.113}, "mean_of_all_stacks": {"electron_barrier_ev": 1.596, "hole_barrier_ev": 2.063, "percent_with_a_gap": 100.0}, "partly_crystallised": false, "strongest_bragg_peak_of_the_cations": 0.331, "closest_pair_across_without_hydrogen": {"atoms": "S–O", "angstrom": 3.03}, "hydrogens_on_no_anion": 0, "quench_ps": 13.8, "structure_from_learned_potential": {"lattice_angstrom": [[11.0, 0.0, 0.0], [-5.5, 9.526, 0.0], [0.0, 0.0, 25.634]], "sites_fractional": [["Mo", 0.1908, 0.6744, 0.0619], ["S", 0.8558, 0.3395, 0.001], ["S", 0.8549, 0.3415, 0.1225], ["Mo", 0.3562, 0.0066, 0.0625], ["S", 0.0238, 0.6749, 0.0009], ["S", 0.0232, 0.674, 0.121], ["Mo", 0.1883, 0.1733, 0.0628], ["S", 0.8549, 0.841, 0.0017], ["S", 0.8549, 0.8413, 0.1218], ["Mo", 0.3546, 0.5077, 0.0624], ["S", 0.0226, 0.1754, 0.0022], ["S", 0.0212, 0.1743, 0.1232], ["Mo", 0.5215, 0.8411, 0.0623], ["S", 0.1881, 0.5067, 0.0017], ["S", 0.1887, 0.5081, 0.1231], ["Mo", 0.5212, 0.3392, 0.0615], ["S", 0.1914, 0.0085, 0.002], ["S", 0.1886, 0.0064, 0.123], ["Mo", 0.6873, 0.6735, 0.0615], ["S", 0.3534, 0.3401, 0.002], ["S", 0.3559, 0.341, 0.1229], ["Mo", 0.8547, 0.0084, 0.0621], ["S", 0.5205, 0.6745, 0.0016], ["S", 0.5226, 0.6749, 0.1228], ["Mo", 0.6886, 0.174, 0.062], ["S", 0.3561, 0.8411, 0.0014], ["S", 0.3558, 0.8407, 0.1231], ["Mo", 0.8557, 0.5066, 0.0609], ["S", 0.5216, 0.1727, 0.0012], ["S", 0.5225, 0.1743, 0.1227], ["Mo", 0.0233, 0.8415, 0.0616], ["S", 0.6879, 0.5067, 0.0007], ["S", 0.6886, 0.5068, 0.1208], ["Mo", 0.022, 0.3414, 0.0625], ["S", 0.688, 0.0074, 0.0015], ["S", 0.6884, 0.0081, 0.1228], ["Hf", 0.2017, 0.3466, 0.4453], ["Hf", 0.8278, 0.5324, 0.3763], ["Ta", 0.8906, 0.7923, 0.2884], ["O", 0.7964, 0.313, 0.5289], ["O", 0.3163, 0.5933, 0.6181], ["O", 0.4521, 0.2278, 0.5255], ["O", 0.2946, 0.9223, 0.4848], ["O", 0.0657, 0.2785, 0.8765], ["O", 0.4372, 0.2465, 0.7808], ["O", 0.0471, 0.4266, 0.5798], ["O", 0.2755, 0.4071, 0.5249], ["O", 0.949, 0.1092, 0.726], ["O", 0.1723, 0.6609, 0.4887], ["O", 0.6595, 0.3843, 0.8492], ["O", 0.5127, 0.5823, 0.3482], ["Ta", 0.9136, 0.254, 0.3792], ["Ta", 0.5482, 0.4612, 0.311], ["O", 0.3367, 0.2129, 0.8866], ["O", 0.0382, 0.8633, 0.4828], ["O", 0.0279, 0.3699, 0.4502], ["O", 0.0317, 0.0025, 0.9021], ["O", 0.8699, 0.1638, 0.643], ["O", 0.9694, 0.4421, 0.6998], ["O", 0.6225, 0.3912, 0.3613], ["O", 0.1648, 0.1058, 0.6882], ["Ta", 0.2114, 0.4071, 0.6026], ["Hf", 0.5771, 0.6489, 0.4253], ["Ta", 0.5202, 0.596, 0.7407], ["O", 0.4772, 0.1495, 0.4105], ["O", 0.6004, 0.7731, 0.4871], ["O", 0.3802, 0.2857, 0.3083], ["O", 0.8796, 0.5247, 0.4477], ["O", 0.6147, 0.5145, 0.5808], ["Hf", 0.968, 0.4696, 0.5002], ["Ta", 0.4675, 0.3641, 0.8419], ["O", 0.8767, 0.9558, 0.4548], ["O", 0.0813, 0.878, 0.2667], ["O", 0.8608, 0.6667, 0.2189], ["Ta", 0.346, 0.1641, 0.3689], ["O", 0.8997, 0.9151, 0.3427], ["Ta", 0.3895, 0.8319, 0.7729], ["Ta", 0.9967, 0.0077, 0.5236], ["O", 0.3547, 0.444, 0.7235], ["Ta", 0.4495, 0.3932, 0.5389], ["O", 0.9245, 0.6138, 0.7707], ["O", 0.3327, 0.296, 0.4113], ["O", 0.9833, 0.4804, 0.845], ["O", 0.8092, 0.2704, 0.7868], ["O", 0.5185, 0.7566, 0.7634], ["O", 0.5361, 0.8775, 0.2954], ["O", 0.5783, 0.5403, 0.7981], ["O", 0.3872, 0.8198, 0.8455], ["Ta", 0.2037, 0.8581, 0.3176], ["O", 0.9076, 0.4098, 0.3539], ["O", 0.3605, 0.361, 0.6082], ["O", 0.8272, 0.61, 0.638], ["O", 0.8729, 0.888, 0.6515], ["O", 0.488, 0.0252, 0.772], ["O", 0.3583, 0.0326, 0.3154], ["Ta", 0.5467, 0.1967, 0.7334], ["Ta", 0.7415, 0.7298, 0.6112], ["Ta", 0.0896, 0.651, 0.7349], ["O", 0.2376, 0.7684, 0.3799], ["O", 0.814, 0.1211, 0.324], ["Hf", 0.1876, 0.2515, 0.7423], ["O", 0.5242, 0.4941, 0.4777], ["Ta", 0.8095, 0.4318, 0.8035], ["O", 0.755, 0.3462, 0.6254], ["Hf", 0.75, 0.1585, 0.5794], ["O", 0.2143, 0.6045, 0.7742], ["Ta", 0.6995, 0.9639, 0.4692], ["O", 0.1689, 0.9995, 0.3803], ["O", 0.2688, 0.7688, 0.2742], ["O", 0.1203, 0.0956, 0.7994], ["O", 0.114, 0.9482, 0.5707], ["Hf", 0.9535, 0.5225, 0.6231], ["O", 0.7727, 0.6791, 0.4121], ["O", 0.9929, 0.736, 0.3517], ["O", 0.9947, 0.6354, 0.5551], ["O", 0.7619, 0.8438, 0.2618], ["O", 0.0983, 0.6893, 0.6647], ["O", 0.1204, 0.1572, 0.4823], ["Ta", 0.1512, 0.8198, 0.538], ["O", 0.4972, 0.5015, 0.8972], ["Ta", 0.3176, 0.7466, 0.4388], ["O", 0.5727, 0.4809, 0.2349], ["O", 0.2809, 0.5642, 0.879], ["O", 0.3962, 0.8129, 0.6916], ["O", 0.8332, 0.811, 0.5517], ["O", 0.2969, 0.8223, 0.5809], ["O", 0.0652, 0.3326, 0.7701], ["Hf", 0.9634, 0.8634, 0.4111], ["Hf", 0.4791, 0.0888, 0.4811], ["Ta", 0.1298, 0.444, 0.8327], ["O", 0.2861, 0.3581, 0.82], ["O", 0.4835, 0.2247, 0.6715], ["Ta", 0.8868, 0.243, 0.7156], ["O", 0.5705, 0.0059, 0.6142], ["O", 0.626, 0.6014, 0.683], ["O", 0.7726, 0.1367, 0.4267], ["O", 0.4946, 0.9129, 0.4414], ["Ta", 0.4402, 0.8154, 0.6228], ["O", 0.3459, 0.5912, 0.4295], ["O", 0.0641, 0.1484, 0.5839], ["O", 0.6914, 0.1594, 0.7071], ["Ta", 0.7027, 0.9227, 0.3204], ["Ta", 0.1497, 0.1643, 0.8649], ["Hf", 0.6371, 0.4262, 0.6494], ["O", 0.6586, 0.8552, 0.3914], ["O", 0.6902, 0.3951, 0.7364], ["O", 0.6149, 0.0473, 0.5172], ["O", 0.1264, 0.3132, 0.6676], ["O", 0.591, 0.7687, 0.6121], ["O", 0.0853, 0.2609, 0.377], ["O", 0.8311, 0.0492, 0.5338], ["Ta", 0.0063, 0.0817, 0.6535], ["O", 0.2141, 0.8319, 0.7581], ["O", 0.7593, 0.6032, 0.3071], ["H", 0.9234, 0.6771, 0.1903], ["H", 0.497, 0.4178, 0.2124], ["H", 0.3719, 0.7996, 0.2777], ["H", 0.765, 0.5888, 0.2135], ["H", 0.3522, 0.7332, 0.8661], ["H", 0.3548, 0.544, 0.8896], ["H", 0.968, 0.9383, 0.9278], ["H", 0.575, 0.5954, 0.8934]]}, "structure_after_r2scan": {"lattice_angstrom": [[11.0, 0.0, 0.0], [-5.5, 9.526, 0.0], [0.0, 0.0, 25.634]], "sites_fractional": [["Mo", 0.1931, 0.678, 0.0608], ["S", 0.8593, 0.344, 0.9992], ["S", 0.858, 0.345, 0.1213], ["Mo", 0.359, 0.0108, 0.0611], ["S", 0.0269, 0.6788, 0.9994], ["S", 0.0255, 0.6772, 0.1207], ["Mo", 0.1915, 0.1772, 0.0614], ["S", 0.858, 0.8443, 0.0], ["S", 0.8578, 0.8456, 0.1207], ["Mo", 0.3585, 0.5113, 0.0609], ["S", 0.0262, 0.1792, 0.0004], ["S", 0.0244, 0.1777, 0.1221], ["Mo", 0.5256, 0.8448, 0.0609], ["S", 0.1918, 0.5109, 0.0001], ["S", 0.1924, 0.5114, 0.122], ["Mo", 0.5244, 0.3433, 0.0597], ["S", 0.1937, 0.0117, 0.0005], ["S", 0.1918, 0.0102, 0.1222], ["Mo", 0.691, 0.6772, 0.0601], ["S", 0.356, 0.3437, 0.0001], ["S", 0.3596, 0.3446, 0.1217], ["Mo", 0.8584, 0.0122, 0.0605], ["S", 0.524, 0.6781, 0.9998], ["S", 0.5261, 0.6779, 0.1218], ["Mo", 0.6919, 0.1781, 0.0603], ["S", 0.3592, 0.8445, 0.9998], ["S", 0.3593, 0.8444, 0.122], ["Mo", 0.8587, 0.5107, 0.0596], ["S", 0.5245, 0.1764, 0.9992], ["S", 0.5257, 0.1785, 0.1214], ["Mo", 0.0258, 0.845, 0.0606], ["S", 0.6915, 0.5104, 0.9987], ["S", 0.691, 0.5093, 0.1196], ["Mo", 0.0255, 0.345, 0.061], ["S", 0.6915, 0.0112, 0.9995], ["S", 0.6922, 0.0122, 0.1216], ["Hf", 0.2002, 0.345, 0.4458], ["Hf", 0.8253, 0.5315, 0.3773], ["Ta", 0.8888, 0.7919, 0.2893], ["O", 0.7961, 0.3104, 0.53], ["O", 0.3154, 0.59, 0.6185], ["O", 0.4534, 0.2268, 0.5259], ["O", 0.298, 0.9211, 0.4868], ["O", 0.067, 0.2792, 0.8766], ["O", 0.436, 0.244, 0.7793], ["O", 0.0467, 0.4247, 0.5815], ["O", 0.2733, 0.4032, 0.5261], ["O", 0.9522, 0.1075, 0.7259], ["O", 0.1679, 0.6605, 0.4894], ["O", 0.6604, 0.3819, 0.8481], ["O", 0.5114, 0.5815, 0.3488], ["Ta", 0.9129, 0.2555, 0.3811], ["Ta", 0.5471, 0.4613, 0.3112], ["O", 0.3375, 0.2108, 0.886], ["O", 0.0403, 0.8622, 0.4833], ["O", 0.0277, 0.3701, 0.4513], ["O", 0.0316, 0.004, 0.9031], ["O", 0.872, 0.1612, 0.6433], ["O", 0.9704, 0.4411, 0.7001], ["O", 0.6213, 0.39, 0.361], ["O", 0.1663, 0.1026, 0.6882], ["Ta", 0.2103, 0.4038, 0.6031], ["Hf", 0.5762, 0.6507, 0.4254], ["Ta", 0.5178, 0.5958, 0.7401], ["O", 0.4747, 0.1492, 0.4114], ["O", 0.5992, 0.7733, 0.488], ["O", 0.3801, 0.286, 0.3081], ["O", 0.8713, 0.5191, 0.4492], ["O", 0.6172, 0.516, 0.578], ["Hf", 0.9647, 0.4687, 0.5008], ["Ta", 0.4684, 0.3601, 0.8412], ["O", 0.8765, 0.955, 0.4564], ["O", 0.0787, 0.874, 0.2677], ["O", 0.8484, 0.6772, 0.2158], ["Ta", 0.3453, 0.1637, 0.3688], ["O", 0.8966, 0.9134, 0.3442], ["Ta", 0.3889, 0.8302, 0.7739], ["Ta", 0.997, 0.0079, 0.5251], ["O", 0.3495, 0.446, 0.7253], ["Ta", 0.4493, 0.3919, 0.5382], ["O", 0.9244, 0.6136, 0.7702], ["O", 0.3302, 0.2964, 0.4102], ["O", 0.9843, 0.4792, 0.8435], ["O", 0.8086, 0.2678, 0.786], ["O", 0.5176, 0.7555, 0.7655], ["O", 0.5354, 0.8803, 0.297], ["O", 0.5738, 0.5346, 0.7964], ["O", 0.3828, 0.8203, 0.8466], ["Ta", 0.2021, 0.8561, 0.3189], ["O", 0.9087, 0.412, 0.3552], ["O", 0.3683, 0.3649, 0.6092], ["O", 0.8212, 0.6039, 0.6382], ["O", 0.871, 0.8835, 0.6523], ["O", 0.4914, 0.0233, 0.7717], ["O", 0.3567, 0.0307, 0.3157], ["Ta", 0.5484, 0.194, 0.7325], ["Ta", 0.7406, 0.7268, 0.6106], ["Ta", 0.0904, 0.6537, 0.7347], ["O", 0.2375, 0.7713, 0.3822], ["O", 0.8129, 0.1226, 0.3257], ["Hf", 0.1887, 0.247, 0.7428], ["O", 0.5195, 0.492, 0.4765], ["Ta", 0.8094, 0.4302, 0.802], ["O", 0.75, 0.3426, 0.6252], ["Hf", 0.7484, 0.1575, 0.5815], ["O", 0.2137, 0.6046, 0.7738], ["Ta", 0.7005, 0.9645, 0.4711], ["O", 0.1681, 0.0006, 0.3811], ["O", 0.2672, 0.7647, 0.2767], ["O", 0.1174, 0.0932, 0.8002], ["O", 0.1124, 0.947, 0.5721], ["Hf", 0.9493, 0.5197, 0.6241], ["O", 0.7719, 0.6791, 0.4133], ["O", 0.992, 0.736, 0.3529], ["O", 0.9918, 0.633, 0.5563], ["O", 0.7599, 0.8448, 0.2636], ["O", 0.093, 0.6891, 0.6644], ["O", 0.121, 0.1554, 0.4828], ["Ta", 0.1492, 0.8175, 0.539], ["O", 0.4996, 0.4999, 0.8961], ["Ta", 0.3177, 0.75, 0.4409], ["O", 0.5742, 0.4861, 0.235], ["O", 0.2853, 0.5636, 0.8773], ["O", 0.3919, 0.8053, 0.6923], ["O", 0.8333, 0.8093, 0.5514], ["O", 0.2944, 0.8182, 0.5819], ["O", 0.0664, 0.33, 0.7703], ["Hf", 0.9627, 0.8637, 0.4123], ["Hf", 0.482, 0.0883, 0.4816], ["Ta", 0.131, 0.4428, 0.8324], ["O", 0.2862, 0.3542, 0.8202], ["O", 0.4819, 0.2197, 0.671], ["Ta", 0.8905, 0.2427, 0.7158], ["O", 0.5689, 0.0026, 0.6163], ["O", 0.6192, 0.5946, 0.6816], ["O", 0.772, 0.1377, 0.4288], ["O", 0.4967, 0.9161, 0.4422], ["Ta", 0.4384, 0.8121, 0.6236], ["O", 0.3457, 0.594, 0.4312], ["O", 0.0667, 0.1496, 0.5846], ["O", 0.6948, 0.16, 0.706], ["Ta", 0.7021, 0.9245, 0.3216], ["Ta", 0.1503, 0.164, 0.8654], ["Hf", 0.6271, 0.4208, 0.6473], ["O", 0.6587, 0.8561, 0.3925], ["O", 0.6902, 0.3923, 0.7358], ["O", 0.6146, 0.0452, 0.5196], ["O", 0.1272, 0.3099, 0.6683], ["O", 0.59, 0.7658, 0.6117], ["O", 0.0823, 0.2579, 0.3783], ["O", 0.8332, 0.0499, 0.5352], ["Ta", 0.0064, 0.077, 0.654], ["O", 0.2152, 0.8341, 0.7576], ["O", 0.7598, 0.6022, 0.3077], ["H", 0.9144, 0.6644, 0.1947], ["H", 0.4977, 0.4273, 0.2119], ["H", 0.3719, 0.8006, 0.28], ["H", 0.7519, 0.596, 0.2135], ["H", 0.352, 0.7338, 0.8669], ["H", 0.3606, 0.5446, 0.8873], ["H", 0.9563, 0.9281, 0.922], ["H", 0.5786, 0.5935, 0.8929]]}, "definitions": "The barrier for holes is the channel's valence edge less the insulator's, and that for electrons is the insulator's conduction edge less the channel's. By our own rule, the glass's valence edge passes over one filled level for every 20 anions, which in oxides usually puts it 0.2 to 0.7 eV under the highest, and with nitrogen can put it further. Its conduction edge passes over up to as many empty levels that are spread over fewer than ten atoms.", "run_times": ["r²SCAN and HSE06 on the channel in our DFT code, 2 runs (3 to 12 atoms): 8 to 30 s each on 16 vCPUs (AMD EPYC, Intel Xeon).", "melt, quench and vibrations of the glass with PET-MAD, 6 runs (97 atoms): 1,628 to 2,008 s each on 4 vCPUs (AMD EPYC).", "r²SCAN relaxation of the glass in our DFT code, 6 runs (97 atoms): 129 to 604 s each on 16 vCPUs (AMD EPYC, Intel Xeon).", "levels of the glass in our DFT code, once with HSE06 and twice with dielectric-dependent PBE0, 6 runs (97 atoms): 219 to 440 s each on 16 vCPUs (AMD EPYC, Intel Xeon).", "melt and quench of the film with PET-MAD, 16 runs (126 atoms): 765 to 1,824 s each on 4 vCPUs (AMD EPYC, Intel Xeon).", "relaxation of the sheet on the film with PET-MAD and D3, 16 runs (162 atoms): 427 to 564 s each on 4 vCPUs (AMD EPYC).", "r²SCAN+rVV10 relaxation of the stack in our DFT code, 16 runs (162 atoms): 81 to 314 s each on 16 vCPUs (AMD EPYC, Intel Xeon)."]}